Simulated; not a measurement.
{"formula": "BiSCl", "space_group": "Pnma", "property": "effective masses", "method": {"name": "r²SCAN+rVV10 without spin–orbit coupling or phonons, as the bare bands' conductivity masses, averaged over each edge's carriers at 300 K", "program": "The DFT code and BoltzTraP2 26.3.1", "known_error": "Without spin–orbit coupling, masses in compounds of Tl, Pb, Bi, Po or At can be far off, and in our tests on two lead chalcogenides were about four times the measured ones or more."}, "notes": ["A carrier's mass is the harmonic mean over directions.", "The distance to the next band is the least at one k-point, among the states within 0.1 eV of the edge.", "Spin–orbit coupling on its heavy atoms can change the masses markedly.", "Coordinates of k are in the reciprocal axes of the conventional cell.", "The remaining notes are on the crystal's structure and ground state.", "Without spin–orbit coupling, the gap in r²SCAN+rVV10 of a compound of Pb, Bi or Po can be far wider than the real one, as it is in PbTe and Bi₂Te₃.", "With spin–orbit coupling a gap in r²SCAN+rVV10 is usually too narrow, so it needn't be nearer the real one than the gap without."], "structure": {"cell": {"a": 7.815, "b": 3.99, "c": 9.898}, "sites": [["Bi", "4c", 0.1394, 0.25, 0.1342], ["S", "4c", 0.3225, 0.25, 0.451], ["Cl", "4c", 0.0175, 0.25, 0.6909]], "relaxed_in": "r²SCAN+rVV10", "starting_structure": "a measured one from the Crystallography Open Database"}, "values": {"electron_mass_mₑ": 0.67, "electron_masses_by_direction_mₑ": {"along b": 0.31, "along c": 1.6, "along a": 1.7}, "electron_density_of_states_mass_mₑ": 1.1, "effective_density_of_conduction_states_at_300_K_per_cm3": 2.9e+19, "conduction_bottom_at": "Γ", "distance_to_the_next_conduction_band_eV": 0.39, "hole_mass_mₑ": 0.94, "hole_masses_by_direction_mₑ": {"along c": 0.55, "along b": 1.3, "along a": 1.8}, "hole_density_of_states_mass_mₑ": 1.5, "effective_density_of_valence_states_at_300_K_per_cm3": 4.8e+19, "valence_top_at": "near k = (0, 0.19, 0)", "distance_to_the_next_valence_band_eV": 0.3}, "ground_state": {"method": "r²SCAN+rVV10", "program": "dft", "energy_above_hull_meV_per_atom": 0, "magnetic_order": "none"}, "run_times": {"this_property": ["r²SCAN+rVV10 single point with band energies, 6 runs (12 atoms, 36 k-points): from 6 s (bands at 40 k-points) to 15 s (bands at 320 k-points) on 16 vCPUs (AMD EPYC), summing to 73 s.", "r²SCAN+rVV10 single point with band energies (12 atoms, 36 k-points, bands at 1 k-point): 9 s on 4 vCPUs (AMD EPYC).", "BoltzTraP2, band interpolation and Boltzmann transport (12 atoms, 6 bands, 701 irreducible k-points): 18 s on 4 vCPUs (AMD EPYC).", "Together these used 21 vCPU-minutes."]}}